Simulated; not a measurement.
{"subject": "A step of wet etching: the Si–H bond of SiF₃–H, attacked in water by HF₂⁻ with NH₄⁺, with 3 further water molecules", "context": "The molecule can be a dissolved product of etching. The etchant is met in buffered HF. Clusters and etchants are crossed systematically, so this needn't be a workable etch, and one step's rate isn't a film's etch rate.", "cluster_smiles": "F[Si:1](F)(F)[H:2]", "etchant_smiles": "[F-:3].F.[NH4+]", "numbered_atoms": "1 is the centre, 2 leaves it, and 3 or an atom like it attacks. Protons on N, O, S and halogens are free to move, so the names are of the starting forms.", "total_charge": 0, "method": {"search": "A learned potential (OrbMol-v2), with a correction for the solvent that we fitted to DFT, searched at random for the complexes, intermediates and saddles, with protons passing directly or by way of the other molecules. It kept only paths on which the named etchant breaks the named bond, though a water may bind the centre too, and which leave the cluster's other bonds whole. So an attack by another of the molecules, on another bond or on a capping group may be faster. Most of that search ran on a quicker network that we taught to copy the potential, which then refined the lowest. All structures are closed shells, so no path by way of radicals, or of the solid's own electrons and holes, was searched.", "structures_and_vibrations": "B3LYP-D4 in PySCF, in a C-PCM continuum of water with SMD's radii (but at least 2 Å for metals), then converged the lowest candidates, followed each saddle downhill to both its ends by relaxations in short steps, and gave the vibrations, by differences of its forces. Its basis is def2-SVP on H to F, and def2-TZVP on heavier atoms without the main groups' f functions, with diffuse functions on N, chalcogens and halogens. Every structure, vibration and energy here is from DFT or beyond. ", "energies": "Final energies are single points by PySCF, in the def2-TZVPD basis with density fitting, in SMD's continuum of water at 25 °C, with SMD18's radii for Br and I and at least 2 Å for each metal. Elements past Kr have def2's scalar-relativistic core potentials, and there is no other relativity, no spin–orbit coupling and no counterpoise correction. The second continuum is C-PCM, with 1.2 times the van der Waals radii (1.32 Å for H, and at least 2.4 Å for metals) and no surface tensions. The values in a vacuum are on the same structures. There most ions with two or more negative charges don't bind their last electrons, which only the basis holds in. CCSD(T) is a composite estimate of its basis limit in a vacuum, with ωB97M-V's solvation energy added: Hartree–Fock in quadruple zeta, MP2's correlation extrapolated from triple and quadruple zeta (both by PySCF), and Psi4's DLPNO-CCSD(T) less its local MP2 in triple zeta, with its normal cut-offs, but for a tight one on pairs and looser ones on triples. The bases are jun-cc-pV(n+d)Z for H, B to F and Al to Cl, cc-pwCVnZ for the d block, and aug-cc-pwCVnZ less its highest diffuse shell for the heavier p block, with core potentials from Cu on. The d block's outer cores and the heavier p block's d shells are correlated, and other cores are frozen. On 14 small reactions of ours, the local approximation was 0.014 eV (0.6% of their mean size) from canonical CCSD(T) on average, and at most 0.04 eV (3%), and bound every complex a little too weakly.", "charges_and_bond_orders": "Charges, Wiberg's bond orders (both in intrinsic atomic orbitals) and frontier levels are ωB97M-V's in SMD. Atoms are numbered by their lines in that point's own structure, and angles are in degrees.", "free_energies": "A free energy adds to each method's energy the zero-point and thermal terms of a rigid rotor and harmonic oscillator, with Grimme's free-rotor entropy for soft modes, at 1 mol/L. Each state is the lowest arrangement that was found for it, with no symmetry number or entropy of conformers, so values are for one bond. Changes of conformer and of hydrogen bonds, the moves of protons away from an intermediate's centre or within the reactants' and products' complexes, and a metal's uptake of water are all taken to be fast.", "barriers_and_rates": "The barrier is the largest rise in free energy along the path, from the separate reactants, their complex, or any intermediate that is reached before that rise's top. B3LYP-D4, with estimated thermal terms, judges which minima off the path are so reached. But where such a minimum seemed deep enough to raise the barrier, and its way in lay within about 30 kJ/mol of that top, ωB97M-V at 25 °C settles it for all methods. Every method's barrier is along the path that is lowest by ωB97M-V, which needn't be its own lowest. Rates are Eyring's, with no tunnelling or recrossing. The continuum is that of pure water at 25 °C at every temperature, which is a rough stand-in for a hot or concentrated bath, and its own entropy is counted in the energy. Bringing molecules together costs a gas's entropy here, so a barrier from the separate reactants probably grows too fast with temperature, by roughly 15 kJ/mol in 100 K, and these rates give no reliable activation energy."}, "known_errors": "These calculations missed their check against measurements, in every method. On 31 measured rates of molecules in water, ωB97M-V's barriers are 13 kJ/mol (17%) off on average, which is over a hundredfold in rate. It orders 49 of 53 clearly different pairs of molecules' rates rightly, but its differences are about as far off as the measured ones are large. Against 19 etch rates of Si, Ge and their compounds, each taken as one site's barrier, it's 27 kJ/mol (30%) off, and orders only 16 of 21 clear pairs rightly, so it doesn't predict selectivities. Its 22 activation energies are 30 kJ/mol (51%) too low on average. No molecule tested an oxidation, fluoride's attack on Si, or any bond of Si or Ge but Si–O, and nothing tested HfO₂, ZrO₂, a low-k film or any III–V compound but AlN. For Si–Si and Si–H bonds, ωB97M-V's barriers are 4 kJ/mol (5%) off on average against five etch rates of silicon, in baths with no oxidant. In our own tests, three new searches in place of the one, with an earlier and less thorough way of following them up, moved 102 barriers by 4 kJ/mol (6%) on average, 13 of them by over 10, and by at most 26. Converging and vibrating the structures again in a triple-zeta basis on every atom moved 21 smaller cases' barriers by 1.2 kJ/mol (1.4%) on average, and by at most 4. The forces leave out the grid's response. Adding it, on a finer grid, moved 34 structures' free energies by 0.3 kJ/mol on average (0.4% of a typical barrier), and by at most 3.", "separate_reactants": {"about": "The zero of every level is the cluster alone at 1 mol/L, and the etchant together with its waters at 1 mol/L, each in the continuum. That leaves out the coming together of HF₂⁻ and NH₄⁺ from a dilute bath, whose free energy is +11 kJ/mol by ωB97M-V at 1 mol/L, from three waters round each.", "cluster": {"centre": "Si2", "centre's_charge": 1.9, "centre's_neighbours": [{"atoms": "Si2–H5", "group": "H, which leaves", "length_ang": 1.453, "bond_order": 0.87, "charge": -0.18}, {"atoms": "Si2–F1", "group": "F", "length_ang": 1.59, "bond_order": 0.66, "charge": -0.57, "hydrogen_bonds_accepted": 0, "angle_from_the_leaving_atom": 112}, {"atoms": "Si2–F3", "group": "F", "length_ang": 1.59, "bond_order": 0.66, "charge": -0.57, "hydrogen_bonds_accepted": 0, "angle_from_the_leaving_atom": 112}, {"atoms": "Si2–F4", "group": "F", "length_ang": 1.59, "bond_order": 0.66, "charge": -0.57, "hydrogen_bonds_accepted": 0, "angle_from_the_leaving_atom": 112}], "highest_filled_eV": -13.462, "lowest_empty_eV": 1.014}, "etchant_with_its_waters": {"molecules": "HF₂⁻ + NH₄⁺ + 3 H₂O", "highest_filled_eV": -11.541}}, "mechanism": "associative: the centre takes a new group, and the bond breaks afterwards", "lowest_path_found": [{"point": "the reactants' complex", "molecules": "SiHF₃ + HF₂⁻ + NH₄⁺ + 3 H₂O", "free_energy_at_25_C_kJ_per_mol": {"ωB97M-V": 30.6, "PBE0-D3(BJ)": 32.7, "r²SCAN-D4": 29.0, "LC-ωPBE-D3(BJ)": 32.3, "CCSD(T)": 37.0, "ωB97M-V in C-PCM": 31.7}, "energy_without_thermal_terms_by_ωB97M-V_kJ_per_mol": -21.5, "centre": "Si2", "centre's_charge": 1.82, "centre's_neighbours": [{"atoms": "Si2–H5", "group": "H, which leaves", "length_ang": 1.447, "bond_order": 0.86, "charge": -0.19}, {"atoms": "Si2–F1", "group": "F", "length_ang": 1.598, "bond_order": 0.65, "charge": -0.58, "hydrogen_bonds_accepted": 0, "angle_from_the_leaving_atom": 121}, {"atoms": "Si2–F3", "group": "F", "length_ang": 1.603, "bond_order": 0.64, "charge": -0.58, "hydrogen_bonds_accepted": 0, "angle_from_the_leaving_atom": 116}, {"atoms": "Si2–F4", "group": "F", "length_ang": 1.618, "bond_order": 0.61, "charge": -0.6, "hydrogen_bonds_accepted": 0, "angle_from_the_leaving_atom": 105}]}, {"point": "held point 1", "what": "No lower saddle was found for this part, in which Si2–O9 forms and H12 moves from F7 to F6. In its place this is the structure relaxed with Si2–O9 held apart, from which DFT falls to the bonded side when it's let go.", "force_left_on_that_bond_eV_per_ang": 0.06, "free_energy_at_25_C_kJ_per_mol": {"ωB97M-V": 31.7, "PBE0-D3(BJ)": 33.8, "r²SCAN-D4": 29.2, "LC-ωPBE-D3(BJ)": 33.1, "CCSD(T)": 34.0, "ωB97M-V in C-PCM": 36.6}, "energy_without_thermal_terms_by_ωB97M-V_kJ_per_mol": -17.4, "centre": "Si2", "centre's_charge": 1.87, "centre's_neighbours": [{"atoms": "Si2–H5", "group": "H, which leaves", "length_ang": 1.45, "bond_order": 0.87, "charge": -0.18}, {"atoms": "Si2–F1", "group": "F", "length_ang": 1.593, "bond_order": 0.66, "charge": -0.57, "hydrogen_bonds_accepted": 0, "angle_from_the_leaving_atom": 111}, {"atoms": "Si2–F3", "group": "F", "length_ang": 1.591, "bond_order": 0.66, "charge": -0.57, "hydrogen_bonds_accepted": 0, "angle_from_the_leaving_atom": 112}, {"atoms": "Si2–F4", "group": "F", "length_ang": 1.589, "bond_order": 0.66, "charge": -0.57, "hydrogen_bonds_accepted": 0, "angle_from_the_leaving_atom": 114}, {"atoms": "Si2–O9", "group": "OH₂", "length_ang": 3.368, "bond_order": 0, "charge": -0.8, "hydrogen_bonds_accepted": 1, "angle_from_the_leaving_atom": 65}], "other_imaginary_modes_counted_as_real_per_cm": ["11i"]}, {"point": "intermediate 1", "what": "an adduct", "molecules": "SiH₃OF₃ + HF₂⁻ + NH₄⁺ + 2 H₂O", "free_energy_at_25_C_kJ_per_mol": {"ωB97M-V": 13.3, "PBE0-D3(BJ)": 10.3, "r²SCAN-D4": 6.9, "LC-ωPBE-D3(BJ)": 8.4, "CCSD(T)": 21.6, "ωB97M-V in C-PCM": 15.1}, "energy_without_thermal_terms_by_ωB97M-V_kJ_per_mol": -39.6, "centre": "Si2", "centre's_charge": 1.78, "centre's_neighbours": [{"atoms": "Si2–H5", "group": "H, which leaves", "length_ang": 1.472, "bond_order": 0.84, "charge": -0.23}, {"atoms": "Si2–F1", "group": "F", "length_ang": 1.694, "bond_order": 0.51, "charge": -0.66, "hydrogen_bonds_accepted": 0, "angle_from_the_leaving_atom": 91}, {"atoms": "Si2–F3", "group": "F", "length_ang": 1.692, "bond_order": 0.51, "charge": -0.66, "hydrogen_bonds_accepted": 0, "angle_from_the_leaving_atom": 91}, {"atoms": "Si2–F4", "group": "F", "length_ang": 1.652, "bond_order": 0.58, "charge": -0.59, "hydrogen_bonds_accepted": 1, "angle_from_the_leaving_atom": 121}, {"atoms": "Si2–O9", "group": "OH₂", "length_ang": 1.723, "bond_order": 0.58, "charge": -0.74, "hydrogen_bonds_accepted": 0, "angle_from_the_leaving_atom": 126}]}, {"point": "saddle 1", "what": "Between the two ends of its descents, Si2–F6 forms.", "unstable_mode_per_cm": "44i", "that_mode_mostly_changes": ["Si2–F6"], "free_energy_at_25_C_kJ_per_mol": {"ωB97M-V": 19.8, "PBE0-D3(BJ)": 23.2, "r²SCAN-D4": 15.3, "LC-ωPBE-D3(BJ)": 19.6, "CCSD(T)": 28.8, "ωB97M-V in C-PCM": 24.1}, "energy_without_thermal_terms_by_ωB97M-V_kJ_per_mol": -37.1, "centre": "Si2", "centre's_charge": 1.78, "centre's_neighbours": [{"atoms": "Si2–H5", "group": "H, which leaves", "length_ang": 1.465, "bond_order": 0.82, "charge": -0.24}, {"atoms": "Si2–F1", "group": "F", "length_ang": 1.678, "bond_order": 0.54, "charge": -0.64, "hydrogen_bonds_accepted": 0, "angle_from_the_leaving_atom": 92}, {"atoms": "Si2–F3", "group": "F", "length_ang": 1.64, "bond_order": 0.59, "charge": -0.61, "hydrogen_bonds_accepted": 0, "angle_from_the_leaving_atom": 142}, {"atoms": "Si2–F4", "group": "F", "length_ang": 1.633, "bond_order": 0.59, "charge": -0.61, "hydrogen_bonds_accepted": 0, "angle_from_the_leaving_atom": 112}, {"atoms": "Si2–F6", "group": "F", "length_ang": 2.855, "bond_order": 0.06, "charge": -0.62, "hydrogen_bonds_accepted": 2, "angle_from_the_leaving_atom": 69}, {"atoms": "Si2–O9", "group": "OH₂", "length_ang": 1.874, "bond_order": 0.43, "charge": -0.72, "hydrogen_bonds_accepted": 0, "angle_from_the_leaving_atom": 86}]}, {"point": "intermediate 2", "what": "an adduct", "molecules": "SiH₃OF₄⁻ + F⁻ + NH₄⁺ + H₃O⁺ + H₂O", "free_energy_at_25_C_kJ_per_mol": {"ωB97M-V": -5.1, "PBE0-D3(BJ)": 2.8, "r²SCAN-D4": -13.0, "LC-ωPBE-D3(BJ)": -3.4, "CCSD(T)": 8.6, "ωB97M-V in C-PCM": 6.8}, "energy_without_thermal_terms_by_ωB97M-V_kJ_per_mol": -74.0, "centre": "Si2", "centre's_charge": 1.74, "centre's_neighbours": [{"atoms": "Si2–H5", "group": "H, which leaves", "length_ang": 1.487, "bond_order": 0.79, "charge": -0.3}, {"atoms": "Si2–F1", "group": "F", "length_ang": 1.683, "bond_order": 0.53, "charge": -0.65, "hydrogen_bonds_accepted": 0, "angle_from_the_leaving_atom": 97}, {"atoms": "Si2–F3", "group": "F", "length_ang": 1.738, "bond_order": 0.47, "charge": -0.63, "hydrogen_bonds_accepted": 1, "angle_from_the_leaving_atom": 91}, {"atoms": "Si2–F4", "group": "F", "length_ang": 1.733, "bond_order": 0.47, "charge": -0.62, "hydrogen_bonds_accepted": 1, "angle_from_the_leaving_atom": 91}, {"atoms": "Si2–F7", "group": "F", "length_ang": 1.688, "bond_order": 0.52, "charge": -0.64, "hydrogen_bonds_accepted": 0, "angle_from_the_leaving_atom": 170}, {"atoms": "Si2–O11", "group": "OH₂", "length_ang": 2.003, "bond_order": 0.34, "charge": -0.7, "hydrogen_bonds_accepted": 0, "angle_from_the_leaving_atom": 85}]}, {"point": "saddle 2", "what": "Between the two ends of its descents, Si2–O11 breaks and H17 moves from O10 to F6.", "unstable_mode_per_cm": "72i", "that_mode_mostly_changes": ["Si2–O11"], "free_energy_at_25_C_kJ_per_mol": {"ωB97M-V": -8.4, "PBE0-D3(BJ)": -0.4, "r²SCAN-D4": -12.3, "LC-ωPBE-D3(BJ)": -4.3, "CCSD(T)": -0.6, "ωB97M-V in C-PCM": 0.1}, "energy_without_thermal_terms_by_ωB97M-V_kJ_per_mol": -61.7, "note": "By ωB97M-V, with the thermal terms, it lies under a neighbouring minimum, and so is no barrier from that side.", "centre": "Si2", "centre's_charge": 1.79, "centre's_neighbours": [{"atoms": "Si2–H5", "group": "H, which leaves", "length_ang": 1.468, "bond_order": 0.82, "charge": -0.26}, {"atoms": "Si2–F1", "group": "F", "length_ang": 1.637, "bond_order": 0.58, "charge": -0.61, "hydrogen_bonds_accepted": 0, "angle_from_the_leaving_atom": 111}, {"atoms": "Si2–F3", "group": "F", "length_ang": 1.725, "bond_order": 0.48, "charge": -0.63, "hydrogen_bonds_accepted": 1, "angle_from_the_leaving_atom": 90}, {"atoms": "Si2–F4", "group": "F", "length_ang": 1.721, "bond_order": 0.48, "charge": -0.62, "hydrogen_bonds_accepted": 1, "angle_from_the_leaving_atom": 90}, {"atoms": "Si2–F7", "group": "F", "length_ang": 1.65, "bond_order": 0.58, "charge": -0.61, "hydrogen_bonds_accepted": 0, "angle_from_the_leaving_atom": 144}, {"atoms": "Si2–O11", "group": "OH₂", "length_ang": 2.895, "bond_order": 0.07, "charge": -0.8, "hydrogen_bonds_accepted": 0, "angle_from_the_leaving_atom": 69}], "other_changing_bonds": [{"atoms": "F6–H17", "length_ang": 1.092, "bond_order": 0.46}, {"atoms": "O10–H17", "length_ang": 1.268, "bond_order": 0.37}]}, {"point": "intermediate 3", "what": "an adduct", "molecules": "SiHF₄⁻ + HF + NH₄⁺ + 3 H₂O", "free_energy_at_25_C_kJ_per_mol": {"ωB97M-V": -21.5, "PBE0-D3(BJ)": -18.8, "r²SCAN-D4": -26.1, "LC-ωPBE-D3(BJ)": -20.0, "CCSD(T)": -16.5, "ωB97M-V in C-PCM": -16.4}, "energy_without_thermal_terms_by_ωB97M-V_kJ_per_mol": -75.0, "centre": "Si2", "centre's_charge": 1.8, "centre's_neighbours": [{"atoms": "Si2–H5", "group": "H, which leaves", "length_ang": 1.468, "bond_order": 0.84, "charge": -0.23}, {"atoms": "Si2–F1", "group": "F", "length_ang": 1.714, "bond_order": 0.49, "charge": -0.62, "hydrogen_bonds_accepted": 1, "angle_from_the_leaving_atom": 91}, {"atoms": "Si2–F3", "group": "F", "length_ang": 1.647, "bond_order": 0.58, "charge": -0.58, "hydrogen_bonds_accepted": 1, "angle_from_the_leaving_atom": 121}, {"atoms": "Si2–F4", "group": "F", "length_ang": 1.719, "bond_order": 0.49, "charge": -0.63, "hydrogen_bonds_accepted": 1, "angle_from_the_leaving_atom": 91}, {"atoms": "Si2–F7", "group": "F", "length_ang": 1.637, "bond_order": 0.6, "charge": -0.6, "hydrogen_bonds_accepted": 0, "angle_from_the_leaving_atom": 123}], "imaginary_modes_counted_as_real_per_cm": ["26i"]}, {"point": "saddle 3", "what": "Between the two ends of its descents, Si2–F6 forms and H21 moves from F6 to O11.", "unstable_mode_per_cm": "89i", "that_mode_mostly_changes": ["Si2–F6"], "free_energy_at_25_C_kJ_per_mol": {"ωB97M-V": 1.5, "PBE0-D3(BJ)": 10.3, "r²SCAN-D4": 1.2, "LC-ωPBE-D3(BJ)": 8.3, "CCSD(T)": 10.4, "ωB97M-V in C-PCM": 9.3}, "energy_without_thermal_terms_by_ωB97M-V_kJ_per_mol": -60.1, "centre": "Si2", "centre's_charge": 1.78, "centre's_neighbours": [{"atoms": "Si2–H5", "group": "H, which leaves", "length_ang": 1.476, "bond_order": 0.81, "charge": -0.28}, {"atoms": "Si2–F1", "group": "F", "length_ang": 1.723, "bond_order": 0.48, "charge": -0.62, "hydrogen_bonds_accepted": 1, "angle_from_the_leaving_atom": 89}, {"atoms": "Si2–F3", "group": "F", "length_ang": 1.652, "bond_order": 0.56, "charge": -0.63, "hydrogen_bonds_accepted": 0, "angle_from_the_leaving_atom": 104}, {"atoms": "Si2–F4", "group": "F", "length_ang": 1.69, "bond_order": 0.52, "charge": -0.65, "hydrogen_bonds_accepted": 0, "angle_from_the_leaving_atom": 91}, {"atoms": "Si2–F6", "group": "FH", "length_ang": 2.375, "bond_order": 0.15, "charge": -0.56, "hydrogen_bonds_accepted": 0, "angle_from_the_leaving_atom": 78}, {"atoms": "Si2–F7", "group": "F", "length_ang": 1.683, "bond_order": 0.53, "charge": -0.6, "hydrogen_bonds_accepted": 1, "angle_from_the_leaving_atom": 158}], "other_changing_bonds": [{"atoms": "F6–H21", "length_ang": 1.064, "bond_order": 0.49}, {"atoms": "O11–H21", "length_ang": 1.313, "bond_order": 0.33}]}, {"point": "intermediate 4", "what": "an adduct", "molecules": "SiHF₅²⁻ + NH₄⁺ + H₃O⁺ + 2 H₂O", "free_energy_at_25_C_kJ_per_mol": {"ωB97M-V": -12.6, "PBE0-D3(BJ)": -1.9, "r²SCAN-D4": -18.6, "LC-ωPBE-D3(BJ)": -6.2, "CCSD(T)": 0.4, "ωB97M-V in C-PCM": 3.8}, "energy_without_thermal_terms_by_ωB97M-V_kJ_per_mol": -88.7, "centre": "Si2", "centre's_charge": 1.75, "centre's_neighbours": [{"atoms": "Si2–H5", "group": "H, which leaves", "length_ang": 1.494, "bond_order": 0.78, "charge": -0.32}, {"atoms": "Si2–F1", "group": "F", "length_ang": 1.789, "bond_order": 0.42, "charge": -0.61, "hydrogen_bonds_accepted": 1, "angle_from_the_leaving_atom": 90}, {"atoms": "Si2–F3", "group": "F", "length_ang": 1.731, "bond_order": 0.48, "charge": -0.62, "hydrogen_bonds_accepted": 1, "angle_from_the_leaving_atom": 177}, {"atoms": "Si2–F4", "group": "F", "length_ang": 1.743, "bond_order": 0.46, "charge": -0.62, "hydrogen_bonds_accepted": 1, "angle_from_the_leaving_atom": 92}, {"atoms": "Si2–F6", "group": "F", "length_ang": 1.702, "bond_order": 0.5, "charge": -0.66, "hydrogen_bonds_accepted": 0, "angle_from_the_leaving_atom": 93}, {"atoms": "Si2–F7", "group": "F", "length_ang": 1.745, "bond_order": 0.46, "charge": -0.63, "hydrogen_bonds_accepted": 1, "angle_from_the_leaving_atom": 92}]}, {"point": "saddle 4", "what": "Between the two ends of its descents, Si2–H5 breaks and H18 moves from O9 to H5.", "unstable_mode_per_cm": "573i", "that_mode_mostly_changes": ["O9–H18", "H5–H18"], "free_energy_at_25_C_kJ_per_mol": {"ωB97M-V": 3.4, "PBE0-D3(BJ)": 7.3, "r²SCAN-D4": -14.8, "LC-ωPBE-D3(BJ)": 7.7, "CCSD(T)": 11.7, "ωB97M-V in C-PCM": 11.9}, "energy_without_thermal_terms_by_ωB97M-V_kJ_per_mol": -56.1, "centre": "Si2", "centre's_charge": 1.95, "centre's_neighbours": [{"atoms": "Si2–H5", "group": "H₂, which leaves", "length_ang": 1.688, "bond_order": 0.33, "charge": -0.23}, {"atoms": "Si2–F1", "group": "F", "length_ang": 1.711, "bond_order": 0.48, "charge": -0.62, "hydrogen_bonds_accepted": 1, "angle_from_the_leaving_atom": 84}, {"atoms": "Si2–F3", "group": "F", "length_ang": 1.686, "bond_order": 0.51, "charge": -0.65, "hydrogen_bonds_accepted": 0, "angle_from_the_leaving_atom": 90}, {"atoms": "Si2–F4", "group": "F", "length_ang": 1.682, "bond_order": 0.52, "charge": -0.64, "hydrogen_bonds_accepted": 0, "angle_from_the_leaving_atom": 82}, {"atoms": "Si2–F6", "group": "F", "length_ang": 1.703, "bond_order": 0.5, "charge": -0.62, "hydrogen_bonds_accepted": 1, "angle_from_the_leaving_atom": 88}, {"atoms": "Si2–F7", "group": "F", "length_ang": 1.664, "bond_order": 0.55, "charge": -0.63, "hydrogen_bonds_accepted": 0, "angle_from_the_leaving_atom": 176}], "other_changing_bonds": [{"atoms": "H5–H18", "length_ang": 0.927, "bond_order": 0.48}, {"atoms": "O9–H18", "length_ang": 1.337, "bond_order": 0.32}]}, {"point": "the products' complex", "molecules": "SiH₂OF₅⁻ + NH₄⁺ + H₂ + 2 H₂O", "free_energy_at_25_C_kJ_per_mol": {"ωB97M-V": -127.1, "PBE0-D3(BJ)": -105.5, "r²SCAN-D4": -129.4, "LC-ωPBE-D3(BJ)": -116.8, "CCSD(T)": -124.4, "ωB97M-V in C-PCM": -121.9}, "energy_without_thermal_terms_by_ωB97M-V_kJ_per_mol": -176.5, "centre": "Si2", "centre's_charge": 2.02, "centre's_neighbours": [{"atoms": "Si2–H5", "group": "H₂, which leaves", "length_ang": 4.062, "bond_order": 0, "charge": 0.01}, {"atoms": "Si2–F1", "group": "F", "length_ang": 1.682, "bond_order": 0.52, "charge": -0.65, "hydrogen_bonds_accepted": 0}, {"atoms": "Si2–F3", "group": "F", "length_ang": 1.714, "bond_order": 0.49, "charge": -0.62, "hydrogen_bonds_accepted": 1}, {"atoms": "Si2–F4", "group": "F", "length_ang": 1.673, "bond_order": 0.54, "charge": -0.64, "hydrogen_bonds_accepted": 0}, {"atoms": "Si2–F6", "group": "F", "length_ang": 1.706, "bond_order": 0.49, "charge": -0.62, "hydrogen_bonds_accepted": 1}, {"atoms": "Si2–F7", "group": "F", "length_ang": 1.682, "bond_order": 0.52, "charge": -0.65, "hydrogen_bonds_accepted": 0}, {"atoms": "Si2–O10", "group": "OH₂", "length_ang": 1.901, "bond_order": 0.39, "charge": -0.69, "hydrogen_bonds_accepted": 0}]}], "barrier": {"at_25_C_kJ_per_mol": {"ωB97M-V": 31.7, "PBE0-D3(BJ)": 33.8, "r²SCAN-D4": 29.2, "LC-ωPBE-D3(BJ)": 33.1, "CCSD(T)": 37.0, "ωB97M-V in C-PCM": 36.6}, "range_over_the_methods_kJ_per_mol": 7.8, "that_range_as_percent_of_ωB97M-V's_barrier": 25, "by_ωB97M-V_it_runs": "from the separate reactants to held point 1", "its_parts_by_ωB97M-V_kJ_per_mol": {"energy_in_a_vacuum": -3.4, "the_continuum": -14.0, "zero_point_energy": 4.1, "thermal_enthalpy": 2.5, "minus_T_times_entropy": 42.6}, "the_same_rise_by_the_structures'_B3LYP-D4_kJ_per_mol": 30.9}, "rates": [{"celsius": 25, "barrier_by_ωB97M-V_kJ_per_mol": 31.7, "log10_of_the_rate_per_second_with_1_mol_per_L_of_etchant_with_its_parts_together": {"ωB97M-V": 7.2, "PBE0-D3(BJ)": 6.9, "r²SCAN-D4": 7.7, "LC-ωPBE-D3(BJ)": 7.0, "CCSD(T)": 6.3, "ωB97M-V in C-PCM": 6.4}}, {"celsius": 80, "barrier_by_ωB97M-V_kJ_per_mol": 40.5, "log10_of_the_rate_per_second_with_1_mol_per_L_of_etchant_with_its_parts_together": {"ωB97M-V": 6.9, "PBE0-D3(BJ)": 6.6, "r²SCAN-D4": 7.2, "LC-ωPBE-D3(BJ)": 6.7, "CCSD(T)": 6.1, "ωB97M-V in C-PCM": 6.2}}], "another_path": {"mechanism": "associative: the centre takes a new group, and the bond breaks afterwards", "points": ["the reactants' complex", {"point": "held point 2", "what": "No lower saddle was found for this part, in which Si2–F7 forms. In its place this is the structure relaxed with Si2–F7 held apart, from which DFT falls to the bonded side when it's let go.", "force_left_on_that_bond_eV_per_ang": 0.05, "free_energy_at_25_C_kJ_per_mol": {"ωB97M-V": 32.7, "PBE0-D3(BJ)": 34.3, "r²SCAN-D4": 32.1, "LC-ωPBE-D3(BJ)": 33.5, "CCSD(T)": 37.1, "ωB97M-V in C-PCM": 34.1}, "energy_without_thermal_terms_by_ωB97M-V_kJ_per_mol": -13.3, "centre": "Si2", "centre's_charge": 1.84, "centre's_neighbours": [{"atoms": "Si2–H5", "group": "H, which leaves", "length_ang": 1.447, "bond_order": 0.86, "charge": -0.19}, {"atoms": "Si2–F1", "group": "F", "length_ang": 1.593, "bond_order": 0.65, "charge": -0.57, "hydrogen_bonds_accepted": 0, "angle_from_the_leaving_atom": 117}, {"atoms": "Si2–F3", "group": "F", "length_ang": 1.597, "bond_order": 0.65, "charge": -0.58, "hydrogen_bonds_accepted": 0, "angle_from_the_leaving_atom": 115}, {"atoms": "Si2–F4", "group": "F", "length_ang": 1.604, "bond_order": 0.64, "charge": -0.58, "hydrogen_bonds_accepted": 0, "angle_from_the_leaving_atom": 109}, {"atoms": "Si2–F7", "group": "F", "length_ang": 3.278, "bond_order": 0, "charge": -0.62, "hydrogen_bonds_accepted": 2, "angle_from_the_leaving_atom": 67}]}, "intermediate 3", "saddle 3", "intermediate 4", "saddle 4", "the products' complex"], "barrier_at_25_C_kJ_per_mol": {"ωB97M-V": 32.7, "PBE0-D3(BJ)": 34.3, "r²SCAN-D4": 32.7, "LC-ωPBE-D3(BJ)": 33.5, "CCSD(T)": 37.1, "ωB97M-V in C-PCM": 34.1}}, "other_minima": [{"point": "intermediate 5", "what": "an adduct", "molecules": "SiH₂OF₃⁻ + 2 HF + NH₄⁺ + 2 H₂O", "free_energy_at_25_C_kJ_per_mol": {"ωB97M-V": 6.9, "PBE0-D3(BJ)": 6.1, "r²SCAN-D4": -0.6, "LC-ωPBE-D3(BJ)": 4.5, "CCSD(T)": 16.1, "ωB97M-V in C-PCM": 11.4}, "energy_without_thermal_terms_by_ωB97M-V_kJ_per_mol": -48.5, "centre": "Si2", "centre's_charge": 1.76, "centre's_neighbours": [{"atoms": "Si2–H5", "group": "H, which leaves", "length_ang": 1.473, "bond_order": 0.83, "charge": -0.25}, {"atoms": "Si2–F1", "group": "F", "length_ang": 1.756, "bond_order": 0.45, "charge": -0.62, "hydrogen_bonds_accepted": 1, "angle_from_the_leaving_atom": 89}, {"atoms": "Si2–F3", "group": "F", "length_ang": 1.698, "bond_order": 0.5, "charge": -0.66, "hydrogen_bonds_accepted": 0, "angle_from_the_leaving_atom": 92}, {"atoms": "Si2–F4", "group": "F", "length_ang": 1.645, "bond_order": 0.59, "charge": -0.61, "hydrogen_bonds_accepted": 0, "angle_from_the_leaving_atom": 120}, {"atoms": "Si2–O10", "group": "OH", "length_ang": 1.681, "bond_order": 0.67, "charge": -0.84, "hydrogen_bonds_accepted": 1, "angle_from_the_leaving_atom": 124}]}], "ways_into_side_wells": [{"from": "intermediate 2", "to": "intermediate 5", "point": "saddle 5", "what": "Between the two ends of its descents, Si2–F7 breaks, H12 moves from O9 to F7 and H22 moves from O11 to F6.", "unstable_mode_per_cm": "94i", "that_mode_mostly_changes": ["Si2–F7"], "free_energy_at_25_C_kJ_per_mol": {"ωB97M-V": 27.6, "PBE0-D3(BJ)": 32.5, "r²SCAN-D4": 19.9, "LC-ωPBE-D3(BJ)": 28.7, "CCSD(T)": 39.8, "ωB97M-V in C-PCM": 34.2}, "energy_without_thermal_terms_by_ωB97M-V_kJ_per_mol": -31.6, "centre": "Si2", "centre's_charge": 1.76, "centre's_neighbours": [{"atoms": "Si2–H5", "group": "H, which leaves", "length_ang": 1.474, "bond_order": 0.82, "charge": -0.26}, {"atoms": "Si2–F1", "group": "F", "length_ang": 1.686, "bond_order": 0.52, "charge": -0.65, "hydrogen_bonds_accepted": 0, "angle_from_the_leaving_atom": 92}, {"atoms": "Si2–F3", "group": "F", "length_ang": 1.648, "bond_order": 0.56, "charge": -0.62, "hydrogen_bonds_accepted": 0, "angle_from_the_leaving_atom": 104}, {"atoms": "Si2–F4", "group": "F", "length_ang": 1.685, "bond_order": 0.51, "charge": -0.64, "hydrogen_bonds_accepted": 0, "angle_from_the_leaving_atom": 92}, {"atoms": "Si2–F7", "group": "FH", "length_ang": 2.435, "bond_order": 0.13, "charge": -0.56, "hydrogen_bonds_accepted": 0, "angle_from_the_leaving_atom": 77}, {"atoms": "Si2–O11", "group": "OH₂", "length_ang": 1.793, "bond_order": 0.51, "charge": -0.72, "hydrogen_bonds_accepted": 0, "angle_from_the_leaving_atom": 158}], "other_changing_bonds": [{"atoms": "F6–H22", "length_ang": 1.276, "bond_order": 0.29}, {"atoms": "F7–H12", "length_ang": 1.059, "bond_order": 0.49}, {"atoms": "O9–H12", "length_ang": 1.324, "bond_order": 0.32}, {"atoms": "O11–H22", "length_ang": 1.099, "bond_order": 0.53}]}, {"from": "intermediate 1", "to": "intermediate 5", "point": "saddle 6", "what": "Between the two ends of its descents, H21 moves from O11 to F6.", "unstable_mode_per_cm": "74i", "that_mode_mostly_changes": ["F6–H21", "O11–H21"], "free_energy_at_25_C_kJ_per_mol": {"ωB97M-V": 35.2, "PBE0-D3(BJ)": 35.0, "r²SCAN-D4": 24.3, "LC-ωPBE-D3(BJ)": 31.8, "CCSD(T)": 45.1, "ωB97M-V in C-PCM": 40.1}, "energy_without_thermal_terms_by_ωB97M-V_kJ_per_mol": -20.2, "centre": "Si2", "centre's_charge": 1.79, "centre's_neighbours": [{"atoms": "Si2–H5", "group": "H, which leaves", "length_ang": 1.466, "bond_order": 0.82, "charge": -0.26}, {"atoms": "Si2–F1", "group": "F", "length_ang": 1.669, "bond_order": 0.56, "charge": -0.63, "hydrogen_bonds_accepted": 0, "angle_from_the_leaving_atom": 103}, {"atoms": "Si2–F3", "group": "F", "length_ang": 1.669, "bond_order": 0.55, "charge": -0.63, "hydrogen_bonds_accepted": 0, "angle_from_the_leaving_atom": 105}, {"atoms": "Si2–F4", "group": "F", "length_ang": 1.66, "bond_order": 0.56, "charge": -0.62, "hydrogen_bonds_accepted": 0, "angle_from_the_leaving_atom": 105}, {"atoms": "Si2–O11", "group": "OH₂", "length_ang": 1.8, "bond_order": 0.5, "charge": -0.75, "hydrogen_bonds_accepted": 0, "angle_from_the_leaving_atom": 102}], "other_changing_bonds": [{"atoms": "F6–H21", "length_ang": 1.235, "bond_order": 0.32}, {"atoms": "O11–H21", "length_ang": 1.124, "bond_order": 0.5}]}], "net_reaction": {"about": "That bond's reaction with the neutral reagent, between separate molecules in the continuum with no explicit water, each at 1 mol/L but for water, which is pure. Against eight measured equilibria, ωB97M-V's net reactions are 28 kJ/mol (109%) too favourable for the four in which HF replaces a borate's OH, and 6 (47%) off on average for the rest. Against the NBS tables (Wagman et al., J. Phys. Chem. Ref. Data 11, Suppl. 2, 1982), ωB97M-V in SMD hydrates a lone HF 14 kJ/mol (43%) too weakly, and a water 4 kJ/mol (16%) too strongly, which by itself makes the side with HF too high.", "smiles": "F + F[SiH](F)F >> F[Si](F)(F)F + [H][H]", "free_energy_at_25_C_kJ_per_mol": {"ωB97M-V": -96.7, "PBE0-D3(BJ)": -89.9, "r²SCAN-D4": -107.9, "LC-ωPBE-D3(BJ)": -90.4, "CCSD(T)": -99.8, "ωB97M-V in C-PCM": -102.1}, "energy_without_thermal_terms_by_ωB97M-V_kJ_per_mol": -92.7}, "other_saddles_or_held_points": {"about": "These are the structures' own B3LYP-D4 energies, with no thermal terms, above the reactants' complex. None is on the paths above.", "list": [{"between": ["intermediate 3", "intermediate 1"], "is_a_saddle": true, "energy_kJ_per_mol": 6.1, "changing_bonds_ang": ["Si–F 2.90", "Si–O 2.73"]}, {"between": ["the products' complex", "intermediate 2"], "is_a_saddle": true, "energy_kJ_per_mol": 12.7, "changing_bonds_ang": ["Si–H 1.73", "H–H 0.89", "F–H 1.66", "F–H 1.32", "O–H 1.50", "O–H 1.04"]}, {"between": ["the reactants' complex", "intermediate 5"], "is_a_saddle": false, "energy_kJ_per_mol": 24.1, "changing_bonds_ang": ["Si–O 3.37"]}]}, "starts_in_the_search": 9346, "doubts": ["Some of these results are doubtful; see the notes after them."], "series": ["Si–H, with F or SiH₃ on the centre, in which what changes is the number of SiH₃ groups on the centre", "Si–H, with F or GeH₃ on the centre, in which what changes is the number of GeH₃ groups on the centre", "Si–H, with H or F on the centre, in which what changes is the number of F groups on the centre", "Si–H, with OH or F on the centre, in which what changes is the number of F groups on the centre", "SiF₃–H with each etchant"], "structures_ang": {"the separate cluster": ["F 0.373 0.814 1.287", "Si -0.049 0.029 -0.030", "F 1.242 -0.058 -0.954", "F -0.407 -1.457 0.408", "H -1.159 0.673 -0.711"], "the reactants' complex": ["F 2.195 -1.581 -1.078", "Si 0.798 -1.233 -1.772", "F -0.040 -2.582 -1.995", "F 1.271 -0.928 -3.289", "H 0.044 -0.064 -1.378", "F 1.246 2.068 0.536", "F 2.345 1.501 -1.447", "N -2.419 -0.261 0.529", "O -1.358 2.296 0.225", "O 0.026 -1.682 0.513", "O 1.311 -0.003 2.137", "H -0.371 2.234 0.316", "H -2.959 -0.321 1.399", "H -3.023 -0.522 -0.258", "H -1.601 -0.908 0.572", "H 1.866 1.757 -0.578", "H -2.062 0.722 0.395", "H -1.508 2.663 -0.660", "H 0.119 -2.603 0.805", "H 0.543 -1.130 1.168", "H 1.335 0.808 1.563", "H 2.240 -0.231 2.296"], "held point 1": ["F -2.436 -1.909 1.654", "Si -0.912 -1.445 1.667", "F -0.109 -2.563 2.464", "F -0.421 -1.511 0.157", "H -0.775 -0.133 2.269", "F 1.388 0.565 -1.904", "F 2.733 -1.025 -0.904", "N -1.257 0.095 -2.207", "O 2.226 -0.221 1.672", "O -1.931 1.680 0.020", "O 0.766 1.870 0.410", "H 2.119 -0.308 -1.382", "H -0.214 0.210 -2.162", "H -1.617 0.502 -3.077", "H -1.502 -0.899 -2.178", "H -1.673 0.590 -1.386", "H 2.475 -0.640 0.821", "H 2.390 -0.889 2.354", "H -2.442 1.517 0.826", "H -0.987 1.784 0.306", "H 1.013 1.489 -0.464", "H 1.166 1.244 1.045"], "intermediate 1": ["F -2.281 1.288 0.285", "Si -1.767 0.386 1.623", "F -1.156 -0.492 2.935", "F -2.100 -1.020 0.822", "H -2.775 1.029 2.481", "F 2.356 -1.731 0.917", "F 1.878 0.089 2.266", "N 0.177 -1.903 -0.841", "O -0.173 0.972 1.337", "O 0.598 2.223 -0.717", "O 0.357 0.308 -2.657", "H 2.161 -0.912 1.541", "H 0.992 -1.875 -0.194", "H 0.249 -1.124 -1.531", "H -0.694 -1.798 -0.301", "H 0.162 -2.800 -1.337", "H 0.082 1.520 0.491", "H 0.695 0.587 1.798", "H 0.061 2.999 -0.943", "H 0.503 1.599 -1.479", "H -0.430 0.396 -3.220", "H 1.104 0.259 -3.277"], "saddle 1": ["F -2.879 -0.913 -1.799", "Si -1.567 0.092 -1.506", "F -2.028 0.285 0.056", "F -2.173 1.388 -2.292", "H -0.686 -0.712 -2.357", "F -0.410 -2.048 -0.011", "F 1.658 -2.466 -0.890", "N -0.343 -0.630 2.276", "O -0.022 1.039 -1.030", "O 2.245 -0.020 -1.715", "O 0.224 2.070 1.419", "H 0.648 -2.275 -0.464", "H 0.349 -1.007 2.932", "H -0.111 0.356 2.048", "H -1.269 -0.663 2.716", "H -0.357 -1.202 1.394", "H 0.062 1.469 -0.132", "H 0.881 0.650 -1.293", "H 2.136 -0.958 -1.417", "H 2.992 0.330 -1.205", "H 1.085 2.474 1.614", "H -0.435 2.742 1.655"], "intermediate 2": ["F -1.000 0.454 3.195", "Si -0.249 -0.418 1.968", "F -1.728 -1.205 1.507", "F 1.283 0.348 2.238", "H 0.149 -1.584 2.800", "F 0.086 -0.642 -1.946", "F -0.569 0.754 0.795", "N -2.490 -0.442 -1.059", "O 2.544 1.617 0.237", "O 1.370 1.355 -2.005", "O 0.644 -1.395 0.464", "H 2.083 1.141 0.969", "H -2.853 0.517 -1.081", "H -3.149 -1.063 -1.538", "H -1.555 -0.474 -1.525", "H -2.363 -0.739 -0.071", "H 0.754 0.439 -1.992", "H 3.441 1.248 0.208", "H 1.840 1.458 -1.087", "H 0.785 2.124 -2.121", "H 0.426 -1.134 -0.478", "H 0.549 -2.359 0.521"], "saddle 2": ["F -1.001 1.478 3.151", "Si -0.368 0.309 2.196", "F -1.878 -0.492 1.970", "F 1.219 0.975 2.221", "H 0.106 -0.829 2.993", "F -0.160 -0.923 -2.035", "F -0.519 0.880 0.655", "N -2.625 -0.641 -0.734", "O 2.642 1.341 -0.088", "O 1.054 1.096 -2.177", "O 0.717 -1.758 0.483", "H 2.136 1.209 0.743", "H -3.087 0.236 -0.999", "H -3.246 -1.427 -0.958", "H -1.733 -0.734 -1.261", "H -2.422 -0.625 0.284", "H 0.407 0.006 -2.119", "H 3.343 0.670 -0.067", "H 1.606 1.117 -2.975", "H 1.682 1.172 -1.390", "H 1.665 -1.561 0.531", "H 0.461 -1.499 -0.423"], "intermediate 3": ["F 2.011 1.563 -1.439", "Si 1.873 -0.125 -1.173", "F 0.542 -0.153 -2.142", "F 1.660 -1.804 -0.871", "H 3.217 -0.358 -1.716", "F -0.969 -0.175 2.487", "F 1.589 0.164 0.413", "N 0.267 -2.424 1.523", "O -1.710 1.266 0.772", "O -2.137 -0.366 -1.319", "O 0.172 3.038 0.020", "H 0.841 2.596 -0.542", "H -0.198 3.743 -0.534", "H -0.444 -3.146 1.355", "H 0.933 -2.772 2.223", "H -0.194 -1.555 1.880", "H -1.294 0.505 1.694", "H -1.009 1.918 0.490", "H 0.772 -2.225 0.640", "H -1.265 -0.367 -1.754", "H -2.752 -0.022 -1.986", "H -1.904 0.699 -0.025"], "saddle 3": ["F 0.889 2.185 0.213", "Si 0.859 2.164 -1.510", "F 2.418 2.687 -1.680", "F 0.551 1.957 -3.158", "H 0.063 3.407 -1.491", "F -1.352 1.337 -1.249", "F 1.168 0.512 -1.417", "N 1.204 -1.529 0.501", "O -1.357 -2.676 -0.131", "O 0.144 0.518 2.192", "O -1.939 -0.083 0.564", "H 2.035 -2.116 0.620", "H -1.757 -3.379 0.406", "H 1.350 -0.841 -0.258", "H 1.003 -0.996 1.365", "H 0.374 -2.110 0.268", "H -1.272 0.098 1.276", "H -1.535 -2.927 -1.052", "H 0.472 1.229 1.599", "H 0.092 0.902 3.080", "H -1.605 0.689 -0.444", "H -1.804 -1.029 0.306"], "intermediate 4": ["F 0.393 -0.519 -1.271", "Si 0.627 1.245 -1.458", "F 0.115 1.416 0.186", "F 2.254 1.058 -0.862", "H 1.064 1.025 -2.870", "F 0.804 2.935 -1.559", "F -1.052 1.341 -1.924", "N -2.587 -0.584 -0.691", "O 0.803 -1.735 0.897", "O 2.944 -0.429 1.249", "O -1.126 -0.282 1.806", "H -0.714 0.507 1.384", "H -1.333 -0.041 2.722", "H -3.595 -0.394 -0.715", "H -2.251 -0.584 0.291", "H -2.406 -1.501 -1.113", "H 0.065 -1.301 1.442", "H 0.632 -1.358 -0.030", "H -2.067 0.151 -1.220", "H 2.975 0.106 2.057", "H 2.765 0.207 0.513", "H 1.690 -1.265 1.167"], "saddle 4": ["F 2.028 1.409 -0.401", "Si 1.362 0.354 -1.572", "F 0.965 -0.720 -0.335", "F 1.560 1.541 -2.748", "H -0.056 1.216 -1.266", "F 0.482 -0.599 -2.676", "F 2.815 -0.385 -1.904", "N 1.307 0.814 2.238", "O -1.955 0.304 -0.442", "O -1.829 -1.891 -1.995", "O -1.351 -0.239 2.162", "H 1.358 1.643 2.841", "H -2.028 -0.565 -0.927", "H 1.594 1.061 1.270", "H 0.333 0.441 2.234", "H 1.943 0.097 2.605", "H -1.779 0.079 0.508", "H -0.806 0.799 -0.913", "H -0.946 -1.592 -2.300", "H -1.667 -2.727 -1.532", "H -1.970 0.150 2.801", "H -1.359 -1.191 2.354"], "the products' complex": ["F 3.124 1.153 -0.079", "Si 1.469 1.361 0.141", "F -0.234 1.484 0.291", "F 1.690 2.369 1.459", "H 0.183 1.798 -3.687", "F 1.430 -0.047 1.104", "F 1.452 2.614 -0.981", "N -0.562 -1.303 2.540", "O -0.377 -1.854 -0.951", "O 1.190 0.185 -1.327", "O -2.194 -0.358 0.449", "H -1.633 0.442 0.342", "H -3.103 -0.092 0.248", "H -0.428 -2.320 2.562", "H -1.383 -1.065 1.947", "H -0.701 -0.959 3.496", "H -0.683 -2.239 -1.786", "H 0.189 1.109 -4.013", "H 0.268 -0.846 2.111", "H 0.898 0.633 -2.139", "H 0.581 -0.619 -1.191", "H -1.174 -1.447 -0.536"], "held point 2": ["F -0.372 -0.989 -2.325", "Si 1.082 -1.264 -1.736", "F 1.420 -2.813 -1.926", "F 2.074 -0.562 -2.783", "H 1.363 -0.741 -0.416", "F 2.022 2.242 0.253", "F 0.624 1.976 -1.532", "N -1.347 -0.025 1.368", "O -1.907 1.643 -0.842", "O -0.581 -2.448 0.041", "O 1.094 0.980 2.398", "H -2.275 2.513 -0.630", "H -0.465 0.331 1.806", "H -2.087 -0.088 2.073", "H -1.165 -0.963 0.960", "H 1.331 2.109 -0.636", "H -1.636 0.626 0.601", "H -0.973 1.817 -1.125", "H -0.120 -3.079 0.618", "H -1.280 -2.970 -0.384", "H 1.715 0.265 2.602", "H 1.484 1.443 1.615"], "intermediate 5": ["F -2.268 -0.392 -0.415", "Si -1.317 -1.866 -0.309", "F -0.393 -3.288 -0.229", "F -0.627 -1.473 -1.749", "H -2.575 -2.631 -0.275", "F 0.487 2.355 -0.162", "F 1.789 -1.652 1.543", "N 2.329 0.241 -0.516", "O -0.838 1.207 1.996", "O -0.534 -1.274 1.056", "O -1.417 1.857 -1.487", "H -0.351 2.146 -0.790", "H 1.665 1.028 -0.370", "H 3.288 0.603 -0.564", "H 2.247 -0.439 0.264", "H 2.104 -0.232 -1.400", "H -0.386 1.283 2.851", "H -0.295 1.727 1.370", "H 0.786 -1.545 1.363", "H -0.740 -0.353 1.382", "H -1.770 0.997 -1.140", "H -1.184 1.700 -2.417"], "saddle 5": ["F -2.317 -0.954 2.902", "Si -1.159 0.075 2.236", "F -1.751 1.469 2.885", "F 0.003 0.801 1.256", "H -0.137 -0.373 3.200", "F -1.414 0.291 -1.480", "F -0.333 -1.985 1.235", "N 0.847 1.779 -1.275", "O 0.198 -1.752 -1.075", "O 2.627 -0.489 -1.258", "O -2.171 0.036 0.757", "H -0.081 -1.896 0.210", "H 0.838 2.204 -0.342", "H 1.006 2.499 -1.987", "H -0.071 1.297 -1.428", "H -0.415 -1.028 -1.369", "H 3.181 -0.710 -2.024", "H 1.105 -1.364 -1.150", "H 3.209 -0.588 -0.487", "H 1.601 1.064 -1.312", "H -2.945 -0.550 0.780", "H -1.820 0.174 -0.275"], "saddle 6": ["F 0.842 -0.103 3.293", "Si 0.486 -1.294 2.178", "F -1.069 -1.339 2.785", "F 1.607 -0.624 1.153", "H 1.137 -2.482 2.737", "F 0.212 -1.391 -1.574", "F -0.920 1.369 1.011", "N -1.929 0.299 -1.376", "O 0.996 2.423 0.033", "O 1.807 0.729 -1.843", "O -0.245 -1.950 0.670", "H -0.074 1.828 0.621", "H -2.003 1.021 -2.101", "H -2.822 -0.200 -1.306", "H -1.162 -0.371 -1.611", "H -1.699 0.742 -0.464", "H 1.240 -0.079 -1.778", "H 1.724 2.515 0.669", "H 1.334 1.808 -0.686", "H 1.677 1.063 -2.743", "H 0.019 -1.694 -0.393", "H -1.159 -2.270 0.724"]}, "notes_on_the_results": {"doubts": ["The highest point of the climb is held point 1, and no saddle, so the barrier is only a rough one."]}, "run_times": ["search by a learned potential (OrbMol-v2) plus a model of solvation, 3 runs (17 to 22 atoms): 312 to 1,656 s each on 16 vCPUs (AMD EPYC).", "convergence of saddles, with the descents to their ends, by B3LYP-D4 in C-PCM water, in PySCF, 10 runs (22 atoms): 341 to 871 s each on 8 vCPUs (AMD EPYC, Intel Xeon).", "relaxation of the lowest candidates by B3LYP-D4 in C-PCM water, in PySCF, 8 runs (22 atoms): 186 to 648 s each on 8 vCPUs (AMD EPYC).", "vibrations by B3LYP-D4 in C-PCM water, in PySCF, 17 runs (17 to 22 atoms): 160 to 646 s each on 16 vCPUs (AMD EPYC, Intel Xeon).", "def2-TZVPD single points in PySCF, in four functionals in SMD water, and in ωB97M-V also in C-PCM and a vacuum, 24 runs (2 to 22 atoms): 5 to 1,022 s each on 4 vCPUs (AMD EPYC, Intel Xeon).", "search by a learned potential (OrbMol-v2) plus a model of solvation, 4 runs (2 to 5 atoms): 11 to 22 s each on 4 vCPUs (AMD EPYC, Intel Xeon).", "relaxation of the lowest candidates by B3LYP-D4 in C-PCM water, in PySCF, 7 runs (2 to 17 atoms): 12 to 290 s each on 4 vCPUs (AMD EPYC, Intel Xeon).", "vibrations by B3LYP-D4 in C-PCM water, in PySCF, 4 runs (2 to 5 atoms): 4 to 31 s each on 4 vCPUs (AMD EPYC)."]}